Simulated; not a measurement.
{"formula": "C16H11N3PtS4", "space_group": "P-1", "property": "electric field gradients and quadrupole couplings", "method": {"name": "r²SCAN+rVV10", "program": "dft", "known_error": "In our tests on 74 crystals, 83 quadrupole couplings of various elements lay typically 10% from the measured ones, and within 25% four times in five, though small ones can be far off."}, "notes": ["The gradients are for atoms at rest. Vzz is the tensor's principal value of largest size. A coupling is the size of eQVzz/h, for the isotope's tabulated quadrupole moment Q (Stone, IAEA, INDC(NDS)-0833, 2021). A site's number counts its element's sites in the structure's order.", "Spin–orbit coupling is left out, which can move the gradients at and beside Pt. In our tests it moved some heavy elements' by next to nothing, and Bi's in Bi₂Se₃ by over half.", "Our tests had no ²H, and no ¹⁴N in a molecule. Where water or a CH₃, NH₃ or NH₄ group turns, a measured coupling is an average, and can be far smaller."], "caution": "Some of these results are doubtful; see the notes after them.", "values": {"sites": {"Pt": {"Vzz_1e21_V_per_m2": null}, "C1": {"Vzz_1e21_V_per_m2": -2.91, "asymmetry": 0.78}, "C2": {"Vzz_1e21_V_per_m2": 3.37, "asymmetry": 0.18}, "C3": {"Vzz_1e21_V_per_m2": -2.89, "asymmetry": 0.82}, "C4": {"Vzz_1e21_V_per_m2": 2.29, "asymmetry": 0.9}, "C5": {"Vzz_1e21_V_per_m2": -2.2, "asymmetry": 0.47}, "C6": {"Vzz_1e21_V_per_m2": -2.56, "asymmetry": 0.09}, "C7": {"Vzz_1e21_V_per_m2": -2.26, "asymmetry": 0.52}, "C8": {"Vzz_1e21_V_per_m2": 3.64, "asymmetry": 0.03}, "C9": {"Vzz_1e21_V_per_m2": 3.27, "asymmetry": 0.11}, "C10": {"Vzz_1e21_V_per_m2": -2.37, "asymmetry": 0.3}, "C11": {"Vzz_1e21_V_per_m2": 2.97, "asymmetry": 0.23}, "C12": {"Vzz_1e21_V_per_m2": -2.3, "asymmetry": 0.25}, "C13": {"Vzz_1e21_V_per_m2": 2.87, "asymmetry": 0.25}, "C14": {"Vzz_1e21_V_per_m2": 3.8, "asymmetry": 0.04}, "C15": {"Vzz_1e21_V_per_m2": 1.82, "asymmetry": 0.04}, "C16": {"Vzz_1e21_V_per_m2": 1.89, "asymmetry": 0.14}, "N1": {"Vzz_1e21_V_per_m2": -3.52, "asymmetry": 0.23, "Vzz_axis": "at 55° to its shortest bond (to C)", "isotope": "14N", "quadrupole_coupling_size_MHz": 1.74, "highest_NQR_line_MHz": 1.4}, "N2": {"Vzz_1e21_V_per_m2": -3.56, "asymmetry": 0.23, "Vzz_axis": "at 55° to its shortest bond (to C)", "isotope": "14N", "quadrupole_coupling_size_MHz": 1.76, "highest_NQR_line_MHz": 1.42}, "N3": {"Vzz_1e21_V_per_m2": -6.36, "asymmetry": 0.69, "Vzz_axis": "at 51° to its shortest bond (to C)", "isotope": "14N", "quadrupole_coupling_size_MHz": 3.14, "highest_NQR_line_MHz": 2.9}, "H1": {"Vzz_1e21_V_per_m2": 2.66, "asymmetry": 0.07, "isotope": "2H", "quadrupole_coupling_size_MHz": 0.184, "highest_NQR_line_MHz": 0.141}, "H2": {"Vzz_1e21_V_per_m2": 2.84, "asymmetry": 0.1, "isotope": "2H", "quadrupole_coupling_size_MHz": 0.197, "highest_NQR_line_MHz": 0.153}, "H3": {"Vzz_1e21_V_per_m2": 2.69, "asymmetry": 0.07, "isotope": "2H", "quadrupole_coupling_size_MHz": 0.186, "highest_NQR_line_MHz": 0.142}, "H4": {"Vzz_1e21_V_per_m2": 2.8, "asymmetry": 0.1, "isotope": "2H", "quadrupole_coupling_size_MHz": 0.194, "highest_NQR_line_MHz": 0.15}, "H5": {"Vzz_1e21_V_per_m2": 2.5, "asymmetry": 0.07, "isotope": "2H", "quadrupole_coupling_size_MHz": 0.173, "highest_NQR_line_MHz": 0.133}, "H6": {"Vzz_1e21_V_per_m2": 2.81, "asymmetry": 0.07, "isotope": "2H", "quadrupole_coupling_size_MHz": 0.195, "highest_NQR_line_MHz": 0.149}, "H7": {"Vzz_1e21_V_per_m2": 3.11, "asymmetry": 0.01, "isotope": "2H", "quadrupole_coupling_size_MHz": 0.215, "highest_NQR_line_MHz": 0.162}, "H8": {"Vzz_1e21_V_per_m2": 2.86, "asymmetry": 0.06, "isotope": "2H", "quadrupole_coupling_size_MHz": 0.198, "highest_NQR_line_MHz": 0.151}, "H9": {"Vzz_1e21_V_per_m2": 2.95, "asymmetry": 0.09, "isotope": "2H", "quadrupole_coupling_size_MHz": 0.204, "highest_NQR_line_MHz": 0.157}, "H10": {"Vzz_1e21_V_per_m2": 2.92, "asymmetry": 0.08, "isotope": "2H", "quadrupole_coupling_size_MHz": 0.202, "highest_NQR_line_MHz": 0.155}, "H11": {"Vzz_1e21_V_per_m2": 2.81, "asymmetry": 0.05, "isotope": "2H", "quadrupole_coupling_size_MHz": 0.194, "highest_NQR_line_MHz": 0.148}, "S1": {"Vzz_1e21_V_per_m2": 18.6, "asymmetry": 0.64, "isotope": "33S", "quadrupole_coupling_size_MHz": 31.3, "highest_NQR_line_MHz": 16.7}, "S2": {"Vzz_1e21_V_per_m2": 18.6, "asymmetry": 0.61, "isotope": "33S", "quadrupole_coupling_size_MHz": 31.3, "highest_NQR_line_MHz": 16.6}, "S3": {"Vzz_1e21_V_per_m2": -20.7, "asymmetry": 0.9, "isotope": "33S", "quadrupole_coupling_size_MHz": 34.7, "highest_NQR_line_MHz": 19.5}, "S4": {"Vzz_1e21_V_per_m2": -19.5, "asymmetry": 0.93, "isotope": "33S", "quadrupole_coupling_size_MHz": 32.7, "highest_NQR_line_MHz": 18.6}}}, "structure": {"cell": {"a": 8.182, "b": 8.656, "c": 11.642, "alpha": 96.7, "beta": 102.41, "gamma": 89.65}, "sites": [["Pt", "2i", 0.127, 0.1387, 0.32], ["C", "2i", 0.0269, 0.3145, 0.5339], ["C", "2i", 0.0727, 0.6506, 0.3848], ["C", "2i", 0.0905, 0.1235, 0.8315], ["C", "2i", 0.1169, 0.696, 0.9436], ["C", "2i", 0.1546, 0.8859, 0.5686], ["C", "2i", 0.1813, 0.6119, 0.0446], ["C", "2i", 0.1876, 0.0056, 0.6693], ["C", "2i", 0.2184, 0.7383, 0.3965], ["C", "2i", 0.2258, 0.2257, 0.8634], ["C", "2i", 0.2318, 0.5368, 0.1255], ["C", "2i", 0.2585, 0.857, 0.4885], ["C", "2i", 0.2982, 0.6673, 0.8139], ["C", "2i", 0.3271, 0.1054, 0.6977], ["C", "2i", 0.3477, 0.2156, 0.796], ["C", "2i", 0.4298, 0.1862, 0.2003], ["C", "2i", 0.4641, 0.292, 0.298], ["N", "2i", 0.0115, 0.8004, 0.5561], ["N", "2i", 0.0707, 0.0148, 0.7372], ["N", "2i", 0.1624, 0.6216, 0.8363], ["H", "2i", -0.0197, 0.6978, 0.9279], ["H", "2i", -0.0061, 0.1266, 0.8821], ["H", "2i", 0.0337, 0.557, 0.3136], ["H", "2i", 0.1413, 0.3795, 0.5396], ["H", "2i", 0.1614, 0.8182, 0.964], ["H", "2i", 0.235, 0.3117, 0.94], ["H", "2i", 0.2724, 0.4683, 0.1966], ["H", "2i", 0.2986, 0.7155, 0.3338], ["H", "2i", 0.3716, 0.9262, 0.5002], ["H", "2i", 0.4197, 0.0949, 0.6437], ["H", "2i", 0.4573, 0.2917, 0.8205], ["S", "2i", 0.2584, 0.0594, 0.1714], ["S", "2i", 0.3375, 0.3124, 0.4007], ["S", "2i", 0.3647, 0.5823, 0.6872], ["S", "2i", 0.4374, 0.8159, 0.8989]], "relaxed_in": "r²SCAN+rVV10", "starting_structure": "a measured one from the Crystallography Open Database"}, "ground_state": {"method": "r²SCAN+rVV10", "program": "dft", "energy_above_hull_meV_per_atom": 304, "magnetic_order": "none"}, "notes_on_the_results": {"notes": ["In 10²¹ V/m², Vzz comes out as +8.38 (asymmetry 0.54) at Pt. That isn't given as a value, since it's what is left of large parts that cancel, on which our codes have disagreed.", "By Löwdin's projections, N1's p orbital along the axis of Vzz holds 1.45 electrons, and the two across it 1.24 each on average; N2's p orbital along the axis of Vzz holds 1.45 electrons, and the two across it 1.23 each on average; N3's p orbital along the axis of Vzz holds 1.54 electrons, and the two across it 1.19 each on average. These counts move charge from anions to cations, so they compare only between sites with like neighbours, and to about 0.03 electron. In our tests such counts followed large changes of a gradient, but not always those of about 10%.", "Where the asymmetry is near 1, Vzz's sign and axis say little.", "The remaining notes are on the crystal's structure and ground state.", "In our tests on crystals of molecules, so narrow a gap in r²SCAN+rVV10 was typically 25 to 40% narrower than HSE06's."]}, "run_times": {"this_property": ["r²SCAN+rVV10 single point with electric field gradients (70 atoms, 60 k-points): 61 s on 16 vCPUs (Intel Xeon).", "r²SCAN+rVV10 single point (70 atoms, 60 k-points): 95 s on 16 vCPUs (Intel Xeon).", "Together these used 42 vCPU-minutes."]}}